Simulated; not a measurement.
{"formula": "ZnTi2O2(PO4)2", "space_group": "Fdd2", "property": "relaxed structure and formation energy", "method": {"name": "r²SCAN", "program": "dft", "known_error": "On oxides and halides in our tests, it missed measured formation enthalpies by 0.07 eV per atom and volumes by 1% on average. Its competing phases and elements may have used any of our builds. Put on one zero, their energies agreed within 0.13 meV per atom in nine of ten, but about one magnetic run in fifty ended in another state."}, "notes": ["A learned potential took the relaxation's first steps, and DFT finished it. No distortion of lower symmetry was looked for, except any that an order of spins or orbitals brings, so the crystal may be unstable against one.", "The hull is built from a list of measured and predicted phases of these elements, in the same method. Most of those were relaxed by a learned potential and then loosely by DFT, which in a few left the potential's cell as it was.", "In our tests the cohesive energies of 22 transition metals missed by 0.4 eV per atom on average, and a compound carries its elements' errors in proportion.", "A label such as O1 counts that element's sites, in the structure's order.", "Our list of phases has no other structure of this formula, so none was compared.", "The relaxed crystal is itself among the listed phases, one from the Materials Project.", "In a wide-gap oxide of Ti, V, Nb, Ta, Mo or W, the gap in r²SCAN is typically 0 to 15% below the measured edge of absorption, by our tests."], "values": {"formation_energy_eV_per_atom": -2.621, "energy_above_hull_meV_per_atom": 82, "cohesive_energy_eV_per_atom": 5.69, "band_gap_eV": 3.47, "gap_is_direct": true, "least_direct_gap_eV": 3.47, "density_g_per_cm3": 3.58, "volume_Å3_per_atom": 11.85, "magnetic_order": "none", "dimensions_of_bonding": 3, "is_polar": true, "nearest_neighbours_Å": {"P–O": 1.5, "Ti–O": 1.78, "Zn–O": 1.93}, "neighbours": {"Zn": "6 O (2 at 1.93, 2 at 2.10 and 2 at 2.60 Å)", "Ti": "5 O (4 at 1.78 to 1.89 and 1 at 2.16 Å)", "P": "4 O at 1.50 to 1.58 Å", "O1": "2 Ti at 1.78 and 1.86 Å (154° apart)", "O2": "1 P at 1.55 Å, 1 Zn at 2.10 Å and 1 Ti at 2.16 Å", "O3": "1 P at 1.53 Å and 1 Ti at 1.89 Å (P–O–Ti 152°)", "O4": "1 P at 1.58 Å, 1 Ti at 1.86 Å (P–O–Ti 131°) and 1 Zn at 2.60 Å", "O5": "1 P at 1.50 Å and 1 Zn at 1.93 Å (P–O–Zn 154°)"}, "shortest_distances_of_other_pairs_Å": {"Zn–Ti": 3.36, "Ti–Ti": 3.54}, "lowest_mixture_of_other_formulas": [{"formula": "Ti2O(PO4)2", "space_group": "C2/m", "share_of_atoms": 0.578, "formation_energy_eV_per_atom": -2.845, "structure_is_by_analogy": true}, {"formula": "Zn3(PO4)2", "space_group": "C2/c", "share_of_atoms": 0.289, "formation_energy_eV_per_atom": -2.133, "structure_is_from": "the Materials Project"}, {"formula": "TiO2", "space_group": "I4_1/amd", "share_of_atoms": 0.133, "formation_energy_eV_per_atom": -3.326, "structure_is_from": "the Materials Project"}], "energy_above_that_mixture_meV_per_atom": 82}, "structure": {"cell": {"a": 11.137, "b": 17.217, "c": 7.413}, "sites": [["Zn", "8a", 0, 0, 0], ["Ti", "16b", 0.1215, 0.1589, 0.6018], ["P", "16b", 0.0135, 0.1861, 0.0148], ["O", "16b", 0.0108, 0.1036, 0.486], ["O", "16b", 0.0166, 0.3895, 0.6187], ["O", "16b", 0.0293, 0.1642, 0.8162], ["O", "16b", 0.1007, 0.2599, 0.5187], ["O", "16b", 0.1167, 0.2321, 0.089]], "relaxed_in": "r²SCAN", "before_relaxation": {"source": "a calculated one from the Alexandria database", "space_group": "Fdd2", "cell": {"a": 11.319, "b": 17.497, "c": 7.494}, "sites": [["Zn", "8a", 0, 0, 0], ["Ti", "16b", 0.1179, 0.1599, 0.6035], ["P", "16b", 0.0135, 0.1851, 0.0189], ["O", "16b", 0.0073, 0.1075, 0.4854], ["O", "16b", 0.0176, 0.3904, 0.62], ["O", "16b", 0.029, 0.1647, 0.8198], ["O", "16b", 0.0994, 0.261, 0.5267], ["O", "16b", 0.1166, 0.2298, 0.0923]]}}, "notes_on_the_results": {"notes": ["Through its 6 O, Zn shares edges with 2 Ti, and corners with 6 P. Through its 5 O, Ti shares an edge with 1 Zn, and corners with 2 Ti (Ti–O–Ti 154°) and 3 P. Through its 4 O, P shares corners with 3 Zn and 3 Ti.", "The formation energy is relative to hcp Zn, ω-Ti (lower in r²SCAN than its usual form), black P (measured enthalpies usually start from red P or else from white P, which lies higher) and O₂ molecules.", "The TiO₂ in the mixture lies 14 meV per atom below its usual form, which is in space group P4_2/mnm (COD 9001681).", "No moments survive from a start with parallel spins.", "The band gap is direct, at the zone-boundary point k = (0.5, 0.5, 0.5). Here k is in the reciprocal axes of the conventional cell."]}, "run_times": {"relaxation_and_ground_state": ["The learned potential PET-MAD, first guess at the structure, which DFT may not use (30 atoms): 18 s on 4 vCPUs (AMD EPYC).", "r²SCAN single point (30 atoms, 32 k-points, spin-polarised): 37 s on 4 vCPUs (AMD EPYC).", "r²SCAN single point (30 atoms, 135 k-points): 18 s on 16 vCPUs (AMD EPYC).", "r²SCAN relaxation (30 atoms, 32 k-points, 6 steps): 20 s on 16 vCPUs (Intel Xeon).", "r²SCAN single point with band energies, 2 runs (30 atoms, 32 k-points): 11 s (bands at 27 k-points) and 20 s (bands at 44 k-points) on 16 vCPUs (AMD EPYC).", "Together these used 22 vCPU-minutes."]}}